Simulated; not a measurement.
{"formula": "TiNiSn", "space_group": "F-43m", "property": "the thermal expansion, the Grüneisen parameter, and the volume and bulk modulus when warm", "method": {"name": "quasi-harmonic phonons, starting from the crystal as relaxed in r²SCAN", "program": "The DFT code; the learned potential PET-OMAD; the learned potential PET-MAD; the learned potential PET-OMat", "settings": {"functional": "r2SCAN", "axes": false}, "run_in": "r²SCAN", "by_quantity": ["bulk modulus: r²SCAN, Reuss's bound at 300 K", "Grüneisen parameter, linear thermal expansion: r²SCAN, quasi-harmonic to first order, at 300 K", "heat capacity: r²SCAN, quasi-harmonic to first order, at constant pressure, with the electrons' part, if any, at 300 K", "mean linear thermal expansion: r²SCAN, quasi-harmonic to first order"], "in_general": "Phonons at a few wavevectors are calculated with the crystal pulled and pushed, after relaxing it in the chosen functional. Grüneisen's relation gives the expansion, at the volume of 0 K. Further anharmonicity and magnetic disorder are left out. For 50 simple crystals at 300 K, PBEsol and r²SCAN were typically 5–10% off measurement, and one time in ten a quarter off (Adachi, 2009; Corruccini and Gniewek, 1961; others). The DFT code gives the forces and stresses. Our own scripts take the compliance and the phonons by finite differences, and sum over the modes. Learned potentials, on structures that they relaxed, usually guide the choice of wavevectors and swelling.", "caveats": ["Learned potentials only chose its wavevectors and screened its stability.", "This first-order formula was chosen here over the full quasi-harmonic one because it matched measured expansions better, and this crystal may have been among those compared."]}, "caution": "Some of these results are doubtful; see the notes after them.", "structure": {"cell": {"a": 5.905}, "sites": [["Ti", "4a", 0, 0, 0], ["Ni", "4c", 0.25, 0.25, 0.25], ["Sn", "4b", 0.5, 0.5, 0.5]], "relaxed_in": "r²SCAN", "starting_structure": "a calculated one from the Materials Project"}, "values": {"mean_linear_thermal_expansion_at_300_K_by_r²SCAN_in_10⁻⁶/K": 8.6, "mean_linear_thermal_expansion_from_300_to_1000_K_by_r²SCAN_in_10⁻⁶/K": 9.1, "mean_Grüneisen_parameter_at_300_K_by_r²SCAN": 1.56, "thermal_pressure_coefficient_at_300_K_by_r²SCAN_in_MPa/K": 3.47, "Reuss_bulk_modulus_at_300_K_by_r²SCAN_in_GPa": "132.5 (and 137.2 at 0 K without vibrations)", "heat_capacity_at_constant_pressure_at_300_K_by_r²SCAN_in_J/(K·mol_of_atoms)": 23.3, "volume_at_300_K_with_vibrations_by_r²SCAN_in_Å³_per_atom": "17.32 (and 17.16 without them)", "mean_linear_thermal_expansion_at_300_K_in_the_full_quasi-harmonic_approximation_by_r²SCAN_in_10⁻⁶/K": 8.9, "share_of_the_positive_part_of_the_expansion_at_300_K_that_modes_with_a_negative_Grüneisen_parameter_cancel_by_r²SCAN_in_%": 0}, "notes_on_the_results": {"notes": ["Thermal expansion, quasi-harmonic to first order, in the DFT code with r²SCAN. The phonons are frozen waves at 2 special wavevectors, in supercells of up to 12 atoms, with the crystal pulled and pushed by up to 0.8%. The wavevectors were chosen by the learned potentials PET-OMAD and PET-MAD, which give 9.4 and 8.6 × 10⁻⁶/K for the mean coefficient, on structures that the potentials relaxed and DFT didn't. In our tests such a set typically missed a denser one's mean coefficient by 1%, and one time in ten by 4%.", "At 300 K the mean linear coefficient is 8.6 × 10⁻⁶/K. The mean coefficient is 4.8 at 100 K, 7.7 at 200 K, 8.9 at 400 K, 9.0 at 500 K, 9.2 at 700 K, 9.2 at 1000 K and 9.3 at 1300 K, and averages 9.1 from 300 to 1000 K. The modes and the stiffness are kept as at 0 K, so a real crystal's coefficient usually rises further when hot.", "At 300 K the coefficient is the mean Grüneisen parameter, 1.56, times the heat capacity, 2.22 J/(K cm³), over three times the bulk modulus, 135.1 GPa by Reuss's bound, all at the volume that zero-point motion gives at 0 K. The first two multiply to the thermal pressure coefficient, by which the pressure rises at fixed volume: 3.47 MPa/K. The full quasi-harmonic approximation, which lets the crystal soften as it swells and here, as a simplification, takes each frequency as a straight line in the strain, gives 8.9 × 10⁻⁶/K, and in insulators tends to overshoot.", "The lowest third of the modes, at 114 cm⁻¹ on average and with 71% of their kinetic energy on Sn, have a Grüneisen parameter of 1.27, and add 2.5 × 10⁻⁶/K to the mean coefficient. For the middle third (217 cm⁻¹, 49% on Ni) those are 1.58 and 2.9, and for the highest (258 cm⁻¹, 50% on Ti) 1.86 and 3.2. In our test, a finer set of wavevectors typically moved such a parameter by under 0.1, but by up to 0.4, and a frequency by up to 6%. No mode at these wavevectors has a negative Grüneisen parameter.", "Zero-point motion changes the static crystal's volume by +0.41%, and warming to 300 K by a further +0.50%, which makes 17.32 Å³ per atom. That takes the bulk modulus from the static crystal's 137.2 GPa to 132.5. The heat capacity at 300 K is 23.0 J/(K·mol of atoms) at constant volume, and 23.3 at constant pressure.", "The calculated modes' frequencies follow, in cm⁻¹ at the volume of 0 K, with each one's Grüneisen parameter under an even pressure in brackets. At q = (1/4, 1/4, 1/4), which stands for 25.0% of the zone: 2 × 76 (1.14), 123 (1.56), 2 × 217 (1.66), 219 (1.63), 2 × 247 (1.98), 284 (1.54). At q = (3/4, 1/4, 1/4), which stands for 75.0% of the zone: 112 (1.28), 118 (1.01), 135 (1.53), 210 (1.37), 210 (1.63), 231 (1.66), 248 (1.94), 250 (2.11), 273 (1.54). Here q is in the reciprocal axes of the conventional cell.", "In DFT the crystal is stable at the wavevectors that were calculated, near the volume that zero-point motion gives it, and hasn't been tested elsewhere. It is stable throughout the zone in the learned potentials PET-OMAD, PET-MAD and PET-OMat, on structures that the potentials relaxed and DFT didn't. Left out are defects, melting and other changes of phase, and any anharmonicity beyond the modes' shift with strain."], "on_the_method": {"caveats": ["The wavevectors were chosen by the learned potentials PET-OMAD and PET-MAD, which give 9.4 and 8.6 × 10⁻⁶/K for the mean coefficient, on structures that the potentials relaxed and DFT didn't. In our tests such a set typically missed a denser one's mean coefficient by 1%, and one time in ten by 4%.", "For the middle third (217 cm⁻¹, 49% on Ni) those are 1.58 and 2.9, and for the highest (258 cm⁻¹, 50% on Ti) 1.86 and 3.2. In our test, a finer set of wavevectors typically moved such a parameter by under 0.1, but by up to 0.4, and a frequency by up to 6%."]}}, "run_times": {"this_calculation": ["The learned potential PET-OMAD, relaxation, and quasi-harmonic phonons in supercells (3-atom unit cell): 30 s on 4 vCPUs (AMD EPYC).", "The learned potential PET-MAD, relaxation, and quasi-harmonic phonons in supercells (3-atom unit cell): 34 s on 4 vCPUs (AMD EPYC).", "The learned potential PET-OMat, relaxation, and quasi-harmonic phonons in supercells (3-atom unit cell): 31 s on 4 vCPUs (AMD EPYC).", "r²SCAN single point, 6 runs (3 atoms, 1,024 k-points): 3 to 5 s each on 4 vCPUs (AMD EPYC), summing to 24 s.", "r²SCAN single point, 18 runs (12 atoms): from 31 s to 53 s (both of those: 280 k-points) on 16 vCPUs (AMD EPYC), summing to 12 min.", "Together these used 3.3 vCPU-hours."]}}